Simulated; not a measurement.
{"formula": "CaVF6", "space_group": "P-1", "property": "orbital make-up of the electronic states", "method": {"name": "r²SCAN+U (U = 1 eV on V), with Löwdin's projections of the states", "program": "our DFT code", "known_error": "In our tests on eleven compounds of Cr to Ni, VASP's U, which acts on other orbitals than our DFT code's, gave the d states 1 to 9 points more of the valence edge, in one made the lowest empty state another band's, and moved the d states' centre up by up to 0.4 eV and the anion's p down by up to 0.6 in the five where those were compared, while another choice of orbitals often changes a share by 10 to 60% of itself."}, "notes": ["Our DFT code projects the states on free atoms' orbitals, made orthogonal by Löwdin's method, and our own script averages over energy, so counts and shares are approximate.", "A shell's centre is the mean energy of the middle 80% of its filled states, over all its element's atoms, and its marks are the means around their 10% and 90% points. Its count includes its share of the bonds, so a formally empty shell has one too.", "What a shell has below the lowest energy that is counted, as in the 2s bands of N, O and F, is left out, so its count can be short.", "Energies are from the valence-band top, and states are counted down to −12 eV. A shell may have gaps between its marks, so its centre is a mean and needn't be a level. Weight in a distant band can pull a mark far out, and the centre too.", "The U lowers the filled states of the shell that it acts on and raises the empty ones, so these figures depend on its size.", "The shares of the highest filled and the lowest empty state are means over any states that are degenerate with them. Those within 0.3 eV can differ, since a flatter band nearby can outweigh that state.", "The rest of the states lies in shells that aren't named, such as most elements' outer s, or in no orbital, as between the atoms. Most metals' empty p shells aren't projected on, so their neighbours' counts and shares take in part of that weight.", "The empty d shell of Ca is projected on for the shares, and not for the counts.", "The d shell of Ca is wide enough to take in part of the neighbours' states, so its weight in the filled states can be too high.", "The remaining notes are on the crystal's structure and ground state.", "The crystal's structure is within 0.1 Å of space group R-3.", "In our tests on five chlorides and bromides, the gap in r²SCAN with a U was up to 1.5 eV too narrow. We have tested no fluoride, whose gap may be several eV too narrow.", "r²SCAN+U can choose the wrong magnetic order, or give one to a crystal that really has none.", "A U can give moments to a compound with one d electron that really has none, as it does the metal SrVO₃, and VO₂, whose ions really pair.", "With a U, an order of the d orbitals can distort a crystal far more than it really does."], "caution": "The crystal's structure or ground state is in some doubt; see the notes after the results.", "values": {"filled_shells": {"V 3d": {"electrons_per_atom": 2.7, "centre_eV": -4.21, "lower_mark_eV": -6.0, "upper_mark_eV": 0.0}, "F 2p": {"electrons_per_atom": 5.6, "centre_eV": -4.04, "lower_mark_eV": -5.6, "upper_mark_eV": -2.9}}, "shares_within_0.3_eV_of_the_valence_band_top_percent": {"V 3d": 70, "F 2p": 28, "Ca 3d": 1, "the rest": 2}, "shares_within_0.3_eV_of_the_conduction_band_bottom_percent": {"V 3d": 79, "F 2p": 18, "Ca 3d": 1, "the rest": 2}, "shares_of_the_highest_filled_state_percent": {"V 3d": 69, "F 2p": 29, "the rest": 2}, "shares_of_the_lowest_empty_state_percent": {"V 3d": 80, "F 2p": 15, "Ca 3d": 3, "the rest": 2}, "other_spins_edge_below_the_valence_band_top_eV": 2.72, "other_spins_edge_above_the_conduction_band_bottom_eV": 0.73, "top_and_bottom_have_opposite_spins": false}, "structure": {"cell": {"a": 5.362, "b": 5.362, "c": 5.699, "alpha": 62.45, "beta": 62.12, "gamma": 60.53}, "sites": [["Ca", "1a", 0, 0, 0], ["V", "1h", 0.5, 0.5, 0.5], ["F", "2i", 0.1621, 0.7211, 0.7267], ["F", "2i", 0.2832, 0.6158, 0.2721], ["F", "2i", 0.3909, 0.167, 0.7203]], "relaxed_in": "r²SCAN+U (U = 1 eV on V)", "starting_structure": "a calculated one from the Open Quantum Materials Database"}, "ground_state": {"method": "r²SCAN+U", "program": "our DFT code", "energy_above_hull_meV_per_atom": 0, "magnetic_order": "ferromagnetic", "kind_of_order_is_decided_in_this_method": false}, "notes_on_the_results": {"notes": ["The remaining notes are on the crystal's structure and ground state.", "The crystal's relaxation moved far from the starting structure.", "The crystal's relaxation began in space group Fm-3m with 8 atoms in the primitive cell, and didn't keep that symmetry.", "The magnetic order is undecided, since the lowest states are too close to rank with confidence.", "The gap depends on the order: in r²SCAN+U and on the same k-points, another state, with opposed spins and no net moment, has a gap that is 0.07 eV wider.", "The electrons with a U may settle in several states, and this is the lowest that a search found in this cell."]}, "run_times": {"this_property": ["Our DFT code, r²SCAN+U single point with density of states, 2 runs (8 atoms, 180 k-points, 2,028-point k-mesh for the density of states, spin-polarised): 47 to 56 s each on 16 vCPUs (AMD EPYC).", "Of these, the runs added for the analysis of the shells (methods run: r²SCAN+U) used 13 vCPU-minutes.", "Of these, the runs added for the analysis of the band edges (methods run: r²SCAN+U) used 15 vCPU-minutes.", "A calculation may also rest on runs that weren't added for it."]}}